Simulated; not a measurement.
{"formula": "Eu2ZnVO2Se2", "space_group": "P3m1", "property": "magnetic ordering temperature, exchange couplings and magnons", "method": {"name": "r²SCAN+U (U = 5.4 eV on Eu) linear response, with a classical Monte Carlo", "program": "The DFT code and UppASD 6.0.2"}, "notes": ["These values belong to the calculated collinear order, which may well not be the real one, and another order would have others.", "The spins are turned slightly, with all the electrons free to relax, and the energy is mapped on E = −Σ J e·e over pairs of unit vectors, so a positive J favours parallel spins.", "The Curie–Weiss temperature is much rougher than an ordering temperature, and can have the wrong sign where couplings compete.", "A coupling's neighbours are the number of such pairs that an atom of its first site has, on average.", "An element's sites are numbered as they come in the structure.", "The remaining notes are on the crystal's structure and ground state.", "r²SCAN can make the volume of a compound of divalent Eu 5% too small.", "r²SCAN can give a metal moments that are too large, or that the real one lacks, and can choose the wrong order."], "caution": "Some of these results are doubtful; see the notes after them.", "structure": {"cell": {"a": 3.937, "c": 11.929}, "sites": [["Eu", "1a", 0, 0, 0], ["Eu", "1b", "1/3", "2/3", 0.5018], ["Zn", "1c", "2/3", "1/3", 0.2247], ["V", "1c", "2/3", "1/3", 0.7192], ["O", "1c", "2/3", "1/3", 0.0665], ["O", "1c", "2/3", "1/3", 0.559], ["Se", "1a", 0, 0, 0.3078], ["Se", "1b", "1/3", "2/3", 0.819]], "relaxed_in": "r²SCAN", "starting_structure": "a calculated one from the Open Quantum Materials Database"}, "values": {"neel_temperature_K": 168, "mean_field_temperature_K": 415, "curie_weiss_temperature_K": 44, "model_keeps_the_order": true, "magnon_bandwidth_meV": 139, "fastest_magnon_speed_km_per_s": 1.7, "slowest_magnon_speed_km_per_s": 0.75, "mean_spins_with_what_they_induce_μB": {"Eu1": 6.96, "Eu2": 7.01, "V": 2.95}, "chief_couplings": [{"pair": "Eu2–V", "distance_Å": 3.45, "neighbours": 3, "spins": "parallel", "J_meV": 6.0}, {"pair": "Eu2–V", "distance_Å": 5.23, "neighbours": 3, "spins": "parallel", "J_meV": -1.1}, {"pair": "Eu1–Eu1", "distance_Å": 3.94, "neighbours": 6, "spins": "parallel", "J_meV": 0.6}, {"pair": "Eu2–Eu2", "distance_Å": 3.94, "neighbours": 6, "spins": "parallel", "J_meV": 0.8}, {"pair": "V–V", "distance_Å": 3.94, "neighbours": 6, "spins": "parallel", "J_meV": 19.8}, {"pair": "V–V", "distance_Å": 6.82, "neighbours": 6, "spins": "parallel", "J_meV": -2.4}, {"pair": "Eu1–V", "distance_Å": 4.05, "neighbours": 3, "spins": "opposed", "J_meV": -4.5}, {"pair": "Eu1–Eu2", "distance_Å": 6.4, "neighbours": 3, "spins": "parallel", "J_meV": 0.13}]}, "ground_state": {"method": "r²SCAN", "program": "dft", "energy_above_hull_meV_per_atom": 238, "magnetic_order": "antiferromagnetic", "kind_of_order_is_decided_in_this_method": false}, "notes_on_the_results": {"notes": ["Europium's couplings are weak, so they can be sensitive to the PAW data, to the U, and to the orbitals on which that acts, which here are orthogonalised pseudo-atomic ones.", "In this calculation it has a gap of only 0.10 eV. That is judged on a k-mesh, between whose points so narrow a gap may close. The moment on Se2 (0.17 μB) counts as induced, and not as a spin. Induced moments are by Hirshfeld's partitioning.", "All of one atom's couplings add up to: Eu1 +20.6, Eu2 +18.3, V +132 meV. In such a sum each counts as positive where it favours this order. The model fades them out between 7 and 14 Å, and each sum is of the faded ones, though the chief couplings are given whole. In the model, parallel spins lie 11 meV per spin above this order, with the structure held.", "In the model this order is stable against every small turn, so no spiral, canting or other order lies lower.", "Near its ordering temperature its more weakly coupled spins have lost most of their order, which loosens the ties among the rest. So that temperature is from a second Monte Carlo, on a larger sample that is shaped for the stiffness left there. It is only an estimate, and may be the temperature at which the order spreads across one of that sample's layers. In one direction its order has next to no stiffness, since its layers or chains are hardly coupled or since couplings cancel, and a lone layer or chain of such spins never quite orders. So the Monte Carlo's figure is only an estimate: the temperature at which the order spreads across the finite sample that was simulated, or across one of its layers. Whether and where the real crystal orders would depend on its anisotropy and on quantum fluctuations, which are left out.", "The magnons are from linear spin-wave theory without anisotropy. The highest magnons lie above this calculation's gap of about 0.10 eV, though the theory assumes that they lie far below the electrons' own excitations. So their bandwidth may be far too high.", "The response is on a k-mesh of 144 points, with a smearing of 0.05 eV. The DFT code warned that this smearing is too wide for a gap on that mesh, so the couplings may be far from those at 0 K.", "The remaining notes are on the crystal's structure and ground state.", "The magnetic order is undecided, since the lowest states are too close to rank with confidence.", "The V ions lie on a symmetry axis and, by a rough count from the net moment, may have their d level partly filled, and no run started from a Jahn–Teller distortion that alternates from ion to ion. So r²SCAN could have missed a gap that needs such a distortion, or an order of the orbitals or charges.", "r²SCAN puts europium's filled 4f states too high, which often closes a gap. In that functional the crystal's electrons nearly fill whole bands, so the real one may well be a semiconductor."]}, "run_times": {"this_property": ["r²SCAN+U single point (16 atoms, 98 k-points, spin-polarised, light settings): 44 s on 4 vCPUs (Intel Xeon).", "r²SCAN+U single point with exchange couplings (16 atoms, 144 k-points, spin-polarised): 10 min on 16 vCPUs (Intel Xeon).", "UppASD, classical Heisenberg Monte Carlo temperature scan with the model's ground state and spin waves (6 spins and 648 couplings per cell, supercells of some thousands of spins): 6.4 min on 2 vCPUs (AMD EPYC).", "UppASD, classical Heisenberg Monte Carlo temperature scan on a larger sample (a supercell of some tens of thousands of spins): 12 min on 4 vCPUs (AMD EPYC).", "Together these used 3.8 vCPU-hours."]}}